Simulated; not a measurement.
{"formula": "YbFe5P3", "space_group": "Pnma", "property": "magnetic ground state among collinear orders", "method": {"name": "r²SCAN", "program": "dft", "known_error": "On metals of V to Ni other than oxides and halides in our tests, it told rightly whether a magnet has a net moment or is an antiferromagnet in 82 of 96, made strong magnets' net moments 14% too large on average, and gave moments to 13 of 22 that have no magnetic order. Its competing phases and elements may have used any of our builds. Put on one zero, their energies agreed within 0.13 meV per atom in nine of ten, but about one magnetic run in fifty ended in another state."}, "notes": ["The moments are spins alone, and a site's is that within a sphere whose radius is about 0.4 of its atom's shortest bond.", "A label such as Fe1 counts that element's sites, in the structure's order.", "The values with spin–orbit coupling rest on a further run, with no atom moved and the spins started along c. All the others leave it out.", "r²SCAN binds trivalent Yb too weakly, by about 0.6 eV for each Yb atom beyond its usual error, and divalent YbCl₂ by 0.4, in our tests against measurement. It also puts Yb's filled 4f levels too high, which narrows the gap of a compound of divalent Yb or closes it.", "Plain r²SCAN's moments in the antiferromagnetic metals that we tested were about right where the measured ones are large, but 1 to 2 μB too high where those are about 2 μB or less. Plain r²SCAN also gives moments, small or large, to many metals that have no magnetic order."], "caution": "Some of these results are doubtful; see the notes after them.", "values": {"magnetic_order": "antiferromagnetic", "kind_of_order_is_decided_in_this_method": true, "net_moment_μB_per_formula_unit": 0.0, "site_moments_μB": {"Fe1": [2.57, -2.57], "Fe2": [2.45, -2.45], "Fe3": [2.29, -2.29], "Fe4": [2.94, -2.94], "Fe5": [2.56, -2.56], "P1": [0.04, -0.04]}, "with_spin_orbit": {"sizes_of_spin_moments_μB": {"Fe": {"from": 2.29, "to": 2.94}}}, "without_it_on_the_same_k_points": {"sizes_of_spin_moments_μB": {"Fe": {"from": 2.3, "to": 2.94}}}, "list_of_orders": [{"order": "the ground state's order (spins opposed in none of the Fe3–Fe3 pairs at 2.52 Å, none of the Fe2–Fe3 pairs at 2.53 Å, none of the Fe1–Fe2 pairs at 2.57 Å, none of the Fe4–Fe5 pairs at 2.72 Å and all of the Fe3–Fe4 pairs at 2.81 Å)", "energy_meV_per_magnetic_atom": -90}, {"order": "spins opposed in none of the Fe3–Fe3 pairs at 2.52 Å, all of the Fe2–Fe3 pairs at 2.53 Å, none of the Fe1–Fe2 pairs at 2.57 Å, none of the Fe4–Fe5 pairs at 2.72 Å and all of the Fe3–Fe4 pairs at 2.81 Å", "energy_meV_per_magnetic_atom": -13.6}, {"order": "parallel spins", "energy_meV_per_magnetic_atom": 0}, {"order": "spins opposed in all of the Fe3–Fe3 pairs at 2.52 Å, all of the Fe2–Fe3 pairs at 2.53 Å, none of the Fe1–Fe2 pairs at 2.57 Å, none of the Fe4–Fe5 pairs at 2.72 Å and all of the Fe3–Fe4 pairs at 2.81 Å", "energy_meV_per_magnetic_atom": 29}]}, "structure": {"cell": {"a": 12.232, "b": 3.607, "c": 10.744}, "sites": [["Yb", "4c", 0.2078, 0.25, 0.0891], ["Fe", "4c", 0.182, 0.25, 0.7914], ["Fe", "4c", 0.1909, 0.25, 0.3821], ["Fe", "4c", 0.4355, 0.25, 0.9634], ["Fe", "4c", 0.4766, 0.25, 0.2209], ["Fe", "4c", 0.4967, 0.25, 0.5923], ["P", "4c", 0.1172, 0.25, 0.5889], ["P", "4c", 0.3769, 0.25, 0.7625], ["P", "4c", 0.38, 0.25, 0.4166]], "relaxed_in": "r²SCAN", "starting_structure": "a calculated one from the Materials Project"}, "ground_state": {"method": "r²SCAN", "program": "dft", "energy_above_hull_meV_per_atom": 0}, "notes_on_the_results": {"notes": ["By their coarse meshes of k-points, the list's energies can be several meV off.", "Spins are parallel out to 2.75 Å, and opposed in all of the Fe3–Fe4 pairs at 2.81 Å and in all of the Fe2–Fe4 pairs at 2.85 Å.", "This is the lowest state found from 108 collinear starts. The list's distances and energies, per Fe, are from rougher runs with fewer k-points, on one structure close to the final one. With the two compared states relaxed and with the full k-points, this state lies 72 meV per Fe below the state whose large Fe spins are parallel. The list leaves out further states, from +1.3 up.", "Spin–orbit coupling takes the ground state's density of states at the Fermi level from 0.50 to 0.63 per eV per atom."]}}